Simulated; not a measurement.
{"formula": "Y7Ir2S2", "space_group": "Imm2", "property": "optical response and colour of a metal", "method": {"name": "r²SCAN", "program": "dft", "known_error": "In our tests on 21 metals, its reflectance near 633 nm missed the measured one by 4 percentage points in the median, but by 19 to 28 in copper, TiN and AuAl₂, and in an earlier test by 38 in VN."}, "notes": ["The spectrum is that of independent particles, without local fields or spin–orbit coupling. The free electrons' damping isn't calculated, but taken as 0.1 eV. The transitions between bands are smeared by 0.1 eV, and their lifetimes, which would smooth peaks and dips, are left out.", "A reflectance is a flat surface's at normal incidence, and the colour is that of its mirror reflection in daylight. They and ε are means over polarisations. The film is free-standing and has that mean ε, and the sunlight is AM1.5G. The sphere is far smaller than the wavelength, and a value for a range is a mean over photon energy. The dip is the lowest clear local minimum from 390 to 750 nm, and its place is only rough.", "The lowest plasmon is taken as the first energy at which ε₁ rises through zero with an ε₂ under 2, or under 5 if that zero is sharp. The strongest peak of energy loss can lie far higher. Over 8 eV ε₁ often grazes zero, so the plasmon can be many eV wide, and another zero could have counted. Its energy hasn't been tested against measurement."], "structure": {"cell": {"a": 3.892, "b": 14.951, "c": 9.107}, "sites": [["Y", "2a", 0, 0, 0], ["Y", "4d", 0, 0.1196, 0.3997], ["Y", "4d", 0, 0.3178, 0.6142], ["Y", "4d", 0, 0.3645, 0.2438], ["Ir", "4d", 0, 0.2416, 0.9161], ["S", "2a", 0, 0, 0.6479], ["S", "2b", 0, 0.5, 0.7442]], "relaxed_in": "r²SCAN", "starting_structure": "a calculated one from the Open Quantum Materials Database"}, "values": {"unscreened_plasma_energy_of_free_electrons_eV": 1.44, "least_unscreened_plasma_energy_over_polarisations_eV": 0.74, "polarisation_of_plasmon_and_onset": "along a", "lowest_plasmon_eV": 14.97, "interband_onset_eV": null, "reflectance_percent": {"450 nm": 35, "550 nm": 40, "633 nm": 43, "650 nm": 44}, "permittivity_at_633_nm": {"ε1": 1.5, "ε2": 12}, "dip_in_reflectance": {"wavelength_nm": 430, "reflectance_percent": 34}, "interband_ε2": {"0.5 eV": 45, "0.75 eV": 37, "1 eV": 35, "1.25 eV": 24, "1.5 eV": 19, "2 eV": 12, "3 eV": 9.3, "5 eV": 7.5}, "colour_CIELAB": {"L*": 70, "a*": 3, "b*": 7, "C*": 7}, "sunlight_absorbed_by_an_opaque_piece_percent": 52, "daylight_through_a_10_nm_film_percent": 42, "width_of_hyperbolic_range_eV": 0.0, "absorption_of_a_small_sphere_in_water_um2_per_um3": {"400 to 700 nm": 18, "700 to 1350 nm": 6.6}, "mean_interband_ε2_from_800_to_2500_nm": 31}, "ground_state": {"method": "r²SCAN", "program": "dft", "energy_above_hull_meV_per_atom": 62, "magnetic_order": "none"}, "notes_on_the_results": {"notes": ["The free electrons' plasma energy is 1.44 eV (2.1 along a, 1.2 along b and 0.7 along c). The plasmon is given for light polarised along a, where the crystal conducts best. That polarisation's ε₁ first rises through zero at 0.38 eV, but with an ε₂ of 44 that is too damped to count as a plasmon. The lowest zero that is sharp, or has little loss, is the plasmon at 14.97 eV.", "Up to 8 eV, the mean ε₂ of the transitions between bands has a local peak of 11 at 3.2 eV. For light polarised along a, the ε₂ of the transitions between bands is already over 1 at 0.3 eV, the lowest energy that is looked at, so no onset is given. A clear window, in which it stays under 1 just above the plasmon, is looked for only where the plasmon lies under 5 eV.", "At 633 nm, by axis, ε is −1.7 + 13i along a, 6.0 + 12i along b and 0.26 + 9.9i along c. Depending on the polarisation, it reflects 50% along a, 39% along b and 42% along c, a contrast of 11 points.", "The absorption of a small sphere of it in water has no strong, clear peak between 0.5 and 5 eV, but rises to 51 μm² per μm³ by 5 eV. The sphere's plasmon needs ε₁ near −3.5 and a small ε₂.", "From 1.00 eV to 2.41 eV, ε₁ is negative for one polarisation and positive for another, and that is the widest of several such stretches. But to count as hyperbolic it has to be larger in size than ε₂ in both, and no such range is 0.05 eV wide. Within that stretch it comes nearest at 1.74 eV, where ε is −3.9 + 14i along a, 5.3 + 12i along b and −5.6 + 12i along c."]}, "run_times": {"this_property": ["r²SCAN single point with independent-particle optics (11 atoms, 225 k-points, 182 bands, k·p interpolation between the k-points): 3.7 min on 4 vCPUs (Intel Xeon)."]}}